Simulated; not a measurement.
{"material": "Pd₃B on AlGaN₂(000-1)", "family": "contacts to nitride semiconductors", "design": {"semiconductor": "AlGaN2", "face": "(000-1)", "contact": "Pd3B"}, "name": "Pd₃B on AlGaN₂(000-1)", "semiconductor": "AlGaN2", "semiconductor_face": "(000-1)", "contact": "Pd3B", "contact_structure": "relaxed from COD 1511295", "contact_space_group": "Pnma", "spin": "none, so any magnetic order is left out", "terminating_element": null, "segregated_element": null, "method": "Periodic cells of alternating semiconductor and contact, each with two interfaces and its own orientation of the contact, which takes the strain. The learned potential PET-MAD chose each cell's endings and arrangement. Our DFT code then relaxed all but the semiconductor's middle in r²SCAN (PAW, 480 eV). A barrier joins r²SCAN's Fermi level to the bulk's HSE06 band edges through the electrostatic potential in that middle, with spin–orbit coupling in the valence edge. It is the named face's, and the interface energy is the mean of that face's and the opposite one's. The interface energy is against the bulk semiconductor and the strained contact, whose strain energy is the learned potential's, at the chemical potentials given, which are in the middle of any range that is left free, and against the pure element for any added atoms. That with no reservoir has each cell at the potentials that favour it least, of those that the two crystals allow with the difference between the two mixed elements held as given. A relaxation has settled once its forces are under 0.12 eV/Å and the next step promises under 0.03 eV, or once they are under 0.35 eV/Å and two steps have gained under 0.03 eV.", "check_against_measurements": {"summary": "This method failed its comparison with measurements on such contacts. Against published electron barriers of 13 contacts on GaN and AlN, it was 1.16 eV off (root mean square), though studies of n-type and p-type layers differ by more than that among themselves. Within one study, the difference between two contacts was 1.00 eV off, which is worse than the 0.42 eV of predicting none. AlGaN₂, BN, most compounds and interface energies are unchecked. That comparison came before the search was made to favour stoichiometric faces, and a rerun of most of its cases was still worse than predicting none. The calculated gaps of GaN and AlN are 3.15 and 5.61 eV, against a measured 3.43 (Liu et al., MRS Proceedings) and 6.02 (Physical Review B 82, 075208, 2010). So these values are this method's, and aren't known to be a real contact's.", "properties": {}}, "notes": ["across this face the ordered alloy is a stack of pure planes, and each face is tried with only three of its four endings, so which parent compound's layer the contact meets, and a surplus of up to a plane, needn't be a preference", "on this polar face the barrier is rough, as the potential's slope in the semiconductor's middle is followed in a straight line to the face", "every interface is clean and at 0 K; the search lets the outer 3 to 4 Å of each crystal mix, which for a reactive metal can take up most or all of the contact, as that may be only 11 Å thick", "the search is short and can miss the lowest arrangement, and the barriers have no image lowering or band bending", "the k-mesh is shifted to leave out the zone's centre, so states at a band's very edge aren't sampled; a negative barrier means that the Fermi level lies in the band, and its size is rough", "VASP supplied the band edges' small steps from the k-mesh to the true extrema, and the spin–orbit shift", "the two mixed elements' chemical potentials differ as the energies of formation of AlN and GaN do, or as nearly as the contact allows", "in choosing the cells, any more or less N than a stoichiometric face has was priced at whichever end of the semiconductor's range of chemical potentials favours it least", "AlGaN₂ is an ordered crystal, which stands for the alloy with equal parts", "the search could add or remove outer atoms, so the element that meets the contact needn't be the one that usually ends this face"], "electron_barrier_eV": 1.88, "hole_barrier_eV": 2.3, "hse06_band_gap_eV": 4.18, "interface_energy_J_per_m2": 1.84, "interface_energy_with_no_reservoir_J_per_m2": 1.9, "values_are": "means over the cells", "cells_without_a_result": 0, "barrier_standard_error_eV": 0.68, "barrier_standard_error_is": "from these cells' scatter", "chemical_potentials_against_the_elements_eV": {"Al": -2.6, "Ga": -0.65, "N": -0.65, "Pd": -0.18, "B": -0.55}, "cells": [{"contact_face": "(010)", "contact_strains_percent": [-0.7, -2.9], "area_angstrom2": 51.4, "formula": "Al30B20Ga24N54Pd58", "electron_barrier_eV": 1.2, "hole_barrier_eV": 2.98, "interface_energy_J_per_m2": 1.69, "rough_electron_barrier_at_the_opposite_face_eV": 2.01, "k_mesh": [6, 4, 1], "largest_force_eV_per_angstrom": 0.092, "relaxation_settled": true, "thickest_mixed_layer_angstrom": 0.0, "contact_atoms": 78, "contact_atoms_over_3.6_angstrom_from_the_semiconductors": 58, "structure_from_the_learned_potential": {"lattice_angstrom": [[4.718, 2.724, 0.0], [-4.718, 8.172, 0.0], [0.352, -4.345, 42.518]], "species": ["Pd", "Pd", "Pd", "Pd", "B", "B", "B", "B", "Pd", "Pd", "Pd", "Pd", "Pd", "Pd", "Pd", "Pd", "Al", "Al", "Al", "Al", "Al", "Al", "N", "N", "N", "N", "N", "N", "Ga", "Ga", "Ga", "Ga", "Ga", "Ga", "N", "N", "N", "N", "N", "N", "Al", "Al", "Al", "Al", "Al", "Al", "N", "N", "N", "N", "N", "N", "Ga", "Ga", "Ga", "Ga", "Ga", "Ga", "N", "N", "N", "N", "N", "N", "Al", "Al", "Al", "Al", "Al", "Al", "N", "N", "N", "N", "N", "N", "Ga", "Ga", "Ga", "Ga", "Ga", "Ga", "N", "N", "N", "N", "N", "N", "Al", "Al", "Al", "Al", "Al", "Al", "N", "N", "N", "N", "N", "N", "Ga", "Ga", "Ga", "Ga", "Ga", "Ga", "N", "N", "N", "N", "N", "N", "Al", "Al", "Al", "Al", "Al", "Al", "N", "N", "N", "N", "N", "N", "B", "B", "B", "B", "Pd", "Pd", "Pd", "Pd", "Pd", "Pd", "Pd", "Pd", "Pd", "Pd", "Pd", "Pd", "Pd", "Pd", "B", "B", "B", "B", "Pd", "Pd", "Pd", "Pd", "Pd", "Pd", "Pd", "Pd", "B", "B", "B", "B", "Pd", "Pd", "Pd", "Pd", "Pd", "Pd", "Pd", "Pd", "Pd", "Pd", "Pd", "Pd", "Pd", "Pd", "Pd", "Pd", "B", "B", "B", "B", "Pd", "Pd", "Pd", "Pd", "Pd", "Pd", "Pd", "Pd"], "cartesian_positions_angstrom": [[-0.772, 1.778, -14.949], [-0.42, 6.621, -14.956], [1.932, 2.537, -14.91], [-3.134, 5.856, -14.919], [-0.617, 8.709, -14.674], [0.942, 0.566, -14.673], [1.76, 4.632, -14.666], [-1.403, 4.666, -14.66], [-2.095, 8.697, -13.188], [0.191, 10.185, -13.19], [2.493, 6.09, -13.208], [0.228, 4.567, -13.209], [0.34, 1.959, -12.491], [0.291, 7.489, -12.494], [2.677, 3.43, -12.493], [-1.985, 6.053, -12.498], [0.002, 5.478, -10.564], [0.009, 0.035, -10.55], [-1.543, 2.706, -10.562], [-1.535, 8.157, -10.547], [1.562, 2.716, -10.402], [1.563, 8.162, -10.404], [-0.004, 9.116, -9.922], [-3.113, 9.053, -9.922], [1.596, 6.325, -9.933], [-0.013, 3.663, -9.931], [-1.561, 6.36, -9.889], [3.157, 3.635, -9.889], [-3.14, 9.066, -7.93], [1.576, 6.34, -7.935], [-0.011, 3.641, -7.935], [-0.008, 9.09, -7.93], [3.152, 3.635, -7.903], [-1.566, 6.358, -7.904], [1.567, 8.165, -7.296], [1.565, 2.72, -7.296], [-1.569, 8.174, -7.273], [0.005, 0.0, -7.273], [0.005, 5.446, -7.275], [-1.571, 2.727, -7.275], [1.571, 8.169, -5.384], [-1.57, 8.173, -5.371], [3.148, 5.449, -5.372], [0.003, 5.447, -5.372], [0.003, 0.0, -5.371], [1.57, 2.722, -5.384], [0.002, 9.079, -4.813], [-3.144, 9.08, -4.813], [1.574, 6.356, -4.813], [-1.575, 6.353, -4.817], [3.143, 3.63, -4.817], [0.001, 3.631, -4.813], [0.0, 9.08, -2.846], [-3.145, 9.08, -2.846], [1.573, 6.356, -2.846], [-1.573, 6.356, -2.846], [3.145, 3.632, -2.846], [0.0, 3.632, -2.846], [1.573, 8.172, -2.178], [-1.573, 8.172, -2.178], [3.145, 5.448, -2.178], [0.0, 5.448, -2.178], [0.0, 0.0, -2.178], [1.573, 2.724, -2.178], [1.573, 8.172, -0.286], [-1.573, 8.172, -0.286], [3.145, 5.448, -0.286], [0.0, 5.448, -0.286], [0.0, 0.0, -0.286], [1.573, 2.724, -0.286], [0.0, 9.08, 0.286], [-3.145, 9.08, 0.286], [1.573, 6.356, 0.286], [-1.573, 6.356, 0.286], [3.145, 3.632, 0.286], [0.0, 3.632, 0.286], [0.0, 9.08, 2.252], [-3.145, 9.08, 2.252], [1.573, 6.356, 2.252], [-1.573, 6.356, 2.252], [3.145, 3.632, 2.252], [0.0, 3.632, 2.252], [1.573, 8.172, 2.919], [-1.573, 8.172, 2.919], [3.145, 5.448, 2.919], [0.0, 5.448, 2.919], [0.0, 0.0, 2.919], [1.573, 2.724, 2.919], [1.578, 8.17, 4.807], [-1.572, 8.178, 4.806], [3.147, 5.444, 4.8], [0.006, 5.442, 4.803], [-0.002, 0.007, 4.803], [1.57, 2.728, 4.801], [0.004, 9.092, 5.37], [-3.156, 9.098, 5.394], [1.583, 6.338, 5.395], [-1.559, 6.353, 5.37], [3.134, 3.636, 5.419], [-0.003, 3.619, 5.419], [1.592, 6.328, 7.343], [1.558, 0.94, 7.343], [-0.002, 9.094, 7.315], [-1.564, 6.35, 7.315], [0.004, 3.62, 7.369], [3.136, 3.643, 7.369], [1.572, 8.149, 7.922], [-1.594, 8.185, 7.923], [0.017, 5.425, 8.026], [-0.013, 0.029, 8.027], [1.575, 2.753, 8.138], [-1.547, 2.713, 8.138], [-3.154, 5.496, 9.788], [-1.535, 8.14, 9.788], [-0.043, 5.481, 9.896], [0.008, 10.843, 9.898], [1.584, 2.749, 10.028], [-1.547, 2.721, 10.027], [-1.601, 6.352, 10.261], [-0.016, 9.056, 10.262], [1.574, 6.358, 10.436], [-3.142, 9.08, 10.435], [0.011, 3.672, 10.72], [3.186, 3.621, 10.72], [-2.963, 8.77, 11.821], [1.395, 6.667, 11.823], [3.367, 3.298, 12.133], [-0.177, 3.987, 12.134], [-2.041, 6.91, 12.282], [0.246, 8.397, 12.282], [-4.306, 8.272, 13.311], [0.292, 5.754, 13.313], [-1.92, 4.176, 13.322], [2.657, 1.697, 13.321], [0.508, 3.215, 14.177], [3.04, 4.28, 14.18], [-1.704, 7.553, 14.752], [0.97, 8.371, 14.752], [1.107, 1.116, 15.874], [-1.229, 5.165, 15.975], [-0.861, 9.974, 15.976], [1.522, 5.851, 15.873], [-3.337, 7.227, 16.125], [-0.981, 3.093, 15.707], [-0.126, 7.116, 16.122], [2.189, 3.051, 15.704], [-1.725, 7.589, 17.465], [0.645, 3.471, 17.115], [0.991, 8.331, 17.466], [3.328, 4.27, 17.119], [-4.277, 8.098, 18.441], [-1.838, 3.917, 18.47], [2.473, 1.896, 18.473], [0.157, 5.867, 18.44], [-2.646, 8.42, 19.806], [-0.288, 4.326, 19.894], [3.603, 3.035, 19.898], [1.252, 7.118, 19.805], [-2.355, 6.314, 19.898], [-0.004, 2.248, 19.814], [-0.428, 8.421, 19.9], [1.944, 4.319, 19.815], [-4.222, 8.062, 21.233], [-1.89, 3.967, 21.259], [2.493, 1.826, 21.262], [0.154, 5.93, 21.232], [0.975, 8.348, 22.396], [3.333, 4.246, 22.362], [-1.717, 7.562, 22.397], [0.627, 3.484, 22.363], [1.124, 1.132, 23.801], [-1.232, 5.212, 23.808], [-0.814, 9.943, 23.812], [1.544, 5.853, 23.797], [-3.317, 7.207, 23.781], [-0.954, 3.113, 23.75], [-0.131, 7.14, 23.781], [2.224, 3.059, 23.748], [-1.725, 7.59, 25.158], [0.637, 3.507, 25.14], [1.001, 8.323, 25.161], [3.352, 4.244, 25.139], [-4.26, 8.04, 26.415], [-1.91, 3.954, 26.422], [2.478, 1.823, 26.416], [0.115, 5.894, 26.421]]}, "structure_relaxed_in_r2scan": {"lattice_angstrom": [[4.718, 2.724, 0.0], [-4.718, 8.172, 0.0], [0.39, -4.316, 42.471]], "species": ["Pd", "Pd", "Pd", "Pd", "B", "B", "B", "B", "Pd", "Pd", "Pd", "Pd", "Pd", "Pd", "Pd", "Pd", "Al", "Al", "Al", "Al", "Al", "Al", "N", "N", "N", "N", "N", "N", "Ga", "Ga", "Ga", "Ga", "Ga", "Ga", "N", "N", "N", "N", "N", "N", "Al", "Al", "Al", "Al", "Al", "Al", "N", "N", "N", "N", "N", "N", "Ga", "Ga", "Ga", "Ga", "Ga", "Ga", "N", "N", "N", "N", "N", "N", "Al", "Al", "Al", "Al", "Al", "Al", "N", "N", "N", "N", "N", "N", "Ga", "Ga", "Ga", "Ga", "Ga", "Ga", "N", "N", "N", "N", "N", "N", "Al", "Al", "Al", "Al", "Al", "Al", "N", "N", "N", "N", "N", "N", "Ga", "Ga", "Ga", "Ga", "Ga", "Ga", "N", "N", "N", "N", "N", "N", "Al", "Al", "Al", "Al", "Al", "Al", "N", "N", "N", "N", "N", "N", "B", "B", "B", "B", "Pd", "Pd", "Pd", "Pd", "Pd", "Pd", "Pd", "Pd", "Pd", "Pd", "Pd", "Pd", "Pd", "Pd", "B", "B", "B", "B", "Pd", "Pd", "Pd", "Pd", "Pd", "Pd", "Pd", "Pd", "B", "B", "B", "B", "Pd", "Pd", "Pd", "Pd", "Pd", "Pd", "Pd", "Pd", "Pd", "Pd", "Pd", "Pd", "Pd", "Pd", "Pd", "Pd", "B", "B", "B", "B", "Pd", "Pd", "Pd", "Pd", "Pd", "Pd", "Pd", "Pd"], "cartesian_positions_angstrom": [[-0.805, 1.745, -14.978], [-0.452, 6.594, -14.992], [1.891, 2.49, -14.954], [-3.182, 5.845, -14.97], [-0.64, 8.688, -14.719], [0.918, 0.533, -14.723], [1.754, 4.592, -14.7], [-1.435, 4.674, -14.687], [-2.084, 8.709, -13.189], [0.216, 10.175, -13.189], [2.538, 6.071, -13.206], [0.246, 4.594, -13.21], [0.321, 1.949, -12.538], [0.284, 7.465, -12.548], [2.659, 3.397, -12.556], [-2.008, 6.037, -12.568], [-0.002, 5.479, -10.574], [0.008, 0.038, -10.564], [-1.548, 2.711, -10.572], [-1.535, 8.163, -10.568], [1.556, 2.718, -10.436], [1.557, 8.162, -10.444], [-0.004, 9.118, -9.911], [-3.116, 9.059, -9.909], [1.591, 6.33, -9.917], [-0.015, 3.664, -9.916], [-1.566, 6.363, -9.889], [3.154, 3.638, -9.886], [-3.138, 9.068, -7.945], [1.576, 6.343, -7.949], [-0.01, 3.644, -7.948], [-0.007, 9.093, -7.947], [3.152, 3.637, -7.924], [-1.567, 6.361, -7.928], [1.569, 8.17, -7.289], [1.567, 2.723, -7.289], [-1.567, 8.175, -7.268], [0.005, 0.004, -7.267], [0.003, 5.451, -7.27], [-1.57, 2.728, -7.269], [1.572, 8.172, -5.39], [-1.571, 8.174, -5.379], [3.146, 5.451, -5.379], [0.002, 5.449, -5.38], [0.002, 0.001, -5.378], [1.571, 2.724, -5.39], [0.002, 9.08, -4.804], [-3.144, 9.082, -4.804], [1.573, 6.358, -4.805], [-1.574, 6.356, -4.807], [3.144, 3.632, -4.807], [0.002, 3.632, -4.805], [0.0, 9.08, -2.846], [-3.145, 9.08, -2.846], [1.573, 6.356, -2.846], [-1.573, 6.356, -2.846], [3.145, 3.632, -2.846], [0.0, 3.632, -2.846], [1.573, 8.172, -2.178], [-1.573, 8.172, -2.178], [3.145, 5.448, -2.178], [0.0, 5.448, -2.178], [0.0, 0.0, -2.178], [1.573, 2.724, -2.178], [1.573, 8.172, -0.286], [-1.573, 8.172, -0.286], [3.145, 5.448, -0.286], [0.0, 5.448, -0.286], [0.0, 0.0, -0.286], [1.573, 2.724, -0.286], [0.0, 9.08, 0.286], [-3.145, 9.08, 0.286], [1.573, 6.356, 0.286], [-1.573, 6.356, 0.286], [3.145, 3.632, 0.286], [0.0, 3.632, 0.286], [0.0, 9.08, 2.252], [-3.145, 9.08, 2.252], [1.573, 6.356, 2.252], [-1.573, 6.356, 2.252], [3.145, 3.632, 2.252], [0.0, 3.632, 2.252], [1.573, 8.172, 2.919], [-1.573, 8.172, 2.919], [3.145, 5.448, 2.919], [0.0, 5.448, 2.919], [0.0, 0.0, 2.919], [1.573, 2.724, 2.919], [1.578, 8.17, 4.812], [-1.573, 8.177, 4.812], [3.148, 5.443, 4.808], [0.005, 5.44, 4.809], [-0.004, 0.008, 4.809], [1.57, 2.729, 4.808], [0.004, 9.094, 5.364], [-3.156, 9.099, 5.389], [1.584, 6.337, 5.389], [-1.558, 6.352, 5.365], [3.134, 3.636, 5.421], [-0.002, 3.619, 5.421], [1.596, 6.324, 7.345], [1.556, 0.944, 7.345], [-0.003, 9.099, 7.318], [-1.558, 6.344, 7.318], [0.008, 3.616, 7.385], [3.135, 3.647, 7.385], [1.572, 8.148, 7.898], [-1.594, 8.183, 7.898], [0.024, 5.425, 8.019], [-0.008, 0.033, 8.019], [1.579, 2.748, 8.142], [-1.549, 2.718, 8.143], [-3.162, 5.495, 9.77], [-1.54, 8.134, 9.769], [-0.042, 5.488, 9.907], [0.014, 10.84, 9.907], [1.589, 2.734, 10.051], [-1.556, 2.733, 10.051], [-1.609, 6.352, 10.219], [-0.022, 9.051, 10.219], [1.562, 6.385, 10.443], [-3.126, 9.057, 10.443], [0.015, 3.682, 10.716], [3.196, 3.62, 10.716], [-2.926, 8.704, 11.835], [1.356, 6.734, 11.835], [3.375, 3.294, 12.136], [-0.177, 4.0, 12.136], [-2.212, 6.74, 12.258], [0.012, 8.334, 12.258], [-4.317, 8.183, 13.262], [0.212, 5.79, 13.263], [-1.921, 4.05, 13.31], [2.546, 1.759, 13.311], [0.564, 3.371, 14.24], [3.201, 4.252, 14.239], [-1.681, 7.597, 14.664], [1.022, 8.365, 14.663], [1.091, 1.147, 15.823], [-1.226, 5.19, 15.946], [-0.835, 9.961, 15.945], [1.54, 5.819, 15.826], [-3.324, 7.246, 16.022], [-0.965, 3.098, 15.735], [-0.104, 7.119, 16.021], [2.202, 3.06, 15.735], [-1.714, 7.602, 17.368], [0.646, 3.488, 17.133], [1.011, 8.332, 17.368], [3.344, 4.261, 17.132], [-4.257, 8.072, 18.4], [-1.854, 3.921, 18.418], [2.473, 1.88, 18.416], [0.143, 5.894, 18.403], [-2.629, 8.423, 19.769], [-0.278, 4.33, 19.823], [3.614, 3.039, 19.821], [1.262, 7.129, 19.773], [-2.338, 6.323, 19.836], [0.01, 2.245, 19.759], [-0.41, 8.431, 19.834], [1.951, 4.331, 19.761], [-4.228, 8.05, 21.173], [-1.886, 3.954, 21.189], [2.485, 1.834, 21.188], [0.14, 5.93, 21.175], [0.991, 8.343, 22.33], [3.349, 4.244, 22.3], [-1.713, 7.582, 22.332], [0.634, 3.495, 22.3], [1.123, 1.136, 23.722], [-1.238, 5.219, 23.722], [-0.815, 9.935, 23.73], [1.548, 5.844, 23.716], [-3.323, 7.211, 23.706], [-0.957, 3.118, 23.682], [-0.133, 7.133, 23.704], [2.226, 3.054, 23.68], [-1.73, 7.598, 25.083], [0.639, 3.514, 25.06], [1.004, 8.322, 25.079], [3.364, 4.234, 25.063], [-4.252, 8.048, 26.356], [-1.898, 3.955, 26.342], [2.493, 1.826, 26.361], [0.116, 5.903, 26.338]]}}, {"contact_face": "(011)", "contact_strains_percent": [4.3, -0.7], "area_angstrom2": 51.4, "formula": "Al30B14Ga24N54Pd44", "electron_barrier_eV": 2.57, "hole_barrier_eV": 1.62, "interface_energy_J_per_m2": 1.99, "rough_electron_barrier_at_the_opposite_face_eV": 1.42, "k_mesh": [6, 4, 1], "largest_force_eV_per_angstrom": 0.092, "relaxation_settled": true, "thickest_mixed_layer_angstrom": 0.0, "contact_atoms": 58, "contact_atoms_over_3.6_angstrom_from_the_semiconductors": 40, "structure_from_the_learned_potential": {"lattice_angstrom": [[4.718, 2.724, 0.0], [-4.718, 8.172, 0.0], [-0.824, 4.256, 38.105]], "species": ["B", "B", "Pd", "Pd", "Pd", "Pd", "B", "B", "Pd", "Pd", "Pd", "Pd", "Pd", "Pd", "Al", "Al", "Al", "Al", "Al", "Al", "N", "N", "N", "N", "N", "N", "Ga", "Ga", "Ga", "Ga", "Ga", "Ga", "N", "N", "N", "N", "N", "N", "Al", "Al", "Al", "Al", "Al", "Al", "N", "N", "N", "N", "N", "N", "Ga", "Ga", "Ga", "Ga", "Ga", "Ga", "N", "N", "N", "N", "N", "N", "Al", "Al", "Al", "Al", "Al", "Al", "N", "N", "N", "N", "N", "N", "Ga", "Ga", "Ga", "Ga", "Ga", "Ga", "N", "N", "N", "N", "N", "N", "Al", "Al", "Al", "Al", "Al", "Al", "N", "N", "N", "N", "N", "N", "Ga", "Ga", "Ga", "Ga", "Ga", "Ga", "N", "N", "N", "N", "N", "N", "Al", "Al", "Al", "Al", "Al", "Al", "N", "N", "N", "N", "N", "N", "B", "B", "Pd", "Pd", "Pd", "Pd", "Pd", "Pd", "Pd", "Pd", "Pd", "Pd", "B", "B", "Pd", "Pd", "Pd", "Pd", "B", "B", "Pd", "Pd", "Pd", "Pd", "Pd", "Pd", "Pd", "Pd", "B", "B", "Pd", "Pd", "Pd", "Pd", "B", "B", "Pd", "Pd", "Pd", "Pd", "Pd", "Pd", "Pd", "Pd"], "cartesian_positions_angstrom": [[1.667, 7.066, -15.122], [0.617, 1.068, -15.0], [0.565, 9.779, -14.834], [-1.14, 3.342, -14.808], [-0.133, 7.073, -13.947], [1.588, 2.59, -13.823], [-1.293, 9.817, -13.805], [-0.302, 5.021, -13.802], [-2.335, 5.407, -13.211], [4.102, 3.659, -13.166], [-2.589, 8.209, -12.768], [1.785, 5.361, -12.705], [-0.064, 9.223, -12.241], [-0.289, 3.663, -12.224], [-3.079, 5.436, -10.549], [1.563, 2.738, -10.564], [-1.572, 8.168, -10.474], [0.036, 5.438, -10.478], [0.026, 0.044, -10.493], [3.07, 5.404, -10.435], [-1.531, 6.348, -9.946], [1.58, 0.947, -9.935], [3.131, 3.596, -9.926], [0.048, 9.077, -9.913], [1.556, 6.377, -9.883], [-0.013, 3.598, -9.884], [-1.565, 6.354, -7.938], [1.574, 0.919, -7.932], [3.138, 3.617, -7.923], [1.565, 6.364, -7.9], [0.014, 9.08, -7.911], [-0.005, 3.622, -7.885], [-1.571, 8.172, -7.305], [0.004, 0.004, -7.296], [3.135, 5.435, -7.286], [-0.005, 5.446, -7.281], [-3.134, 5.455, -7.282], [1.573, 2.721, -7.275], [1.577, 8.175, -5.37], [-1.571, 8.171, -5.383], [3.144, 5.443, -5.372], [-0.001, 5.449, -5.369], [0.004, 0.001, -5.378], [1.575, 2.721, -5.366], [-0.0, 9.08, -4.826], [-3.142, 9.076, -4.822], [1.574, 6.355, -4.822], [-1.572, 6.358, -4.819], [3.147, 3.628, -4.82], [-0.001, 3.63, -4.822], [0.0, 9.08, -2.846], [-3.145, 9.08, -2.846], [1.573, 6.356, -2.846], [-1.573, 6.356, -2.846], [3.145, 3.632, -2.846], [0.0, 3.632, -2.846], [1.573, 8.172, -2.178], [-1.573, 8.172, -2.178], [3.145, 5.448, -2.178], [0.0, 5.448, -2.178], [0.0, 0.0, -2.178], [1.573, 2.724, -2.178], [1.573, 8.172, -0.286], [-1.573, 8.172, -0.286], [3.145, 5.448, -0.286], [0.0, 5.448, -0.286], [0.0, 0.0, -0.286], [1.573, 2.724, -0.286], [0.0, 9.08, 0.286], [-3.145, 9.08, 0.286], [1.573, 6.356, 0.286], [-1.573, 6.356, 0.286], [3.145, 3.632, 0.286], [0.0, 3.632, 0.286], [0.0, 9.08, 2.252], [-3.145, 9.08, 2.252], [1.573, 6.356, 2.252], [-1.573, 6.356, 2.252], [3.145, 3.632, 2.252], [0.0, 3.632, 2.252], [1.573, 8.172, 2.919], [-1.573, 8.172, 2.919], [3.145, 5.448, 2.919], [0.0, 5.448, 2.919], [0.0, 0.0, 2.919], [1.573, 2.724, 2.919], [1.571, 8.172, 4.811], [-1.572, 8.175, 4.812], [3.147, 5.449, 4.814], [0.002, 5.448, 4.815], [0.003, 0.0, 4.817], [1.574, 2.723, 4.81], [-0.001, 9.079, 5.392], [-3.143, 9.083, 5.395], [1.574, 6.357, 5.389], [-1.576, 6.357, 5.378], [3.143, 3.629, 5.385], [0.004, 3.628, 5.388], [-1.58, 6.36, 7.33], [3.139, 3.628, 7.343], [0.004, 3.623, 7.352], [1.581, 0.917, 7.363], [-0.002, 9.081, 7.358], [1.575, 6.359, 7.356], [-0.017, 5.45, 7.981], [-0.003, 0.012, 8.0], [3.148, 5.434, 8.004], [-3.14, 5.458, 8.022], [-1.571, 8.159, 8.025], [1.578, 2.731, 8.054], [0.026, 5.414, 9.861], [-4.647, 8.162, 9.883], [-1.568, 2.762, 9.898], [1.529, 8.159, 9.921], [-1.562, 8.218, 9.927], [1.534, 2.701, 9.971], [1.555, 6.344, 10.336], [0.004, 9.099, 10.403], [-0.022, 3.64, 10.423], [-3.124, 9.073, 10.455], [3.172, 3.645, 10.51], [-1.565, 6.354, 10.524], [3.351, 3.464, 11.903], [-1.469, 6.078, 11.908], [1.61, 5.781, 12.332], [-0.414, 9.811, 12.372], [-0.582, 4.19, 12.456], [-2.866, 8.611, 12.59], [-3.052, 5.566, 13.29], [1.841, 3.208, 13.408], [-0.455, 1.617, 13.655], [-0.68, 6.778, 13.735], [2.285, 5.912, 14.817], [-1.069, 9.41, 14.834], [1.554, 1.451, 14.466], [-1.904, 5.325, 14.987], [-3.193, 7.657, 15.157], [0.023, 4.339, 15.19], [0.95, 7.881, 16.129], [2.739, 3.497, 16.087], [0.914, 5.785, 16.502], [-0.198, 10.628, 16.462], [0.594, 1.771, 16.391], [-1.216, 6.271, 16.716], [2.948, 6.15, 17.415], [-1.46, 9.047, 17.441], [-3.574, 7.296, 18.005], [0.817, 4.316, 17.996], [3.623, 3.465, 18.662], [0.539, 7.119, 18.753], [-0.504, 2.77, 18.95], [-1.542, 7.588, 18.962], [1.409, 1.837, 19.242], [-1.699, 5.486, 19.356], [2.402, 5.497, 20.109], [-0.666, 9.19, 20.136], [2.297, 3.358, 20.459], [1.235, 8.247, 20.562], [-2.859, 7.585, 20.689], [0.192, 3.851, 20.672], [4.274, 3.726, 21.346], [-0.032, 6.654, 21.427], [-2.15, 4.891, 22.154], [2.154, 1.941, 22.119], [0.255, 9.246, 22.713], [1.896, 4.792, 22.676]]}, "structure_relaxed_in_r2scan": {"lattice_angstrom": [[4.718, 2.724, 0.0], [-4.718, 8.172, 0.0], [-0.833, 4.199, 38.065]], "species": ["B", "B", "Pd", "Pd", "Pd", "Pd", "B", "B", "Pd", "Pd", "Pd", "Pd", "Pd", "Pd", "Al", "Al", "Al", "Al", "Al", "Al", "N", "N", "N", "N", "N", "N", "Ga", "Ga", "Ga", "Ga", "Ga", "Ga", "N", "N", "N", "N", "N", "N", "Al", "Al", "Al", "Al", "Al", "Al", "N", "N", "N", "N", "N", "N", "Ga", "Ga", "Ga", "Ga", "Ga", "Ga", "N", "N", "N", "N", "N", "N", "Al", "Al", "Al", "Al", "Al", "Al", "N", "N", "N", "N", "N", "N", "Ga", "Ga", "Ga", "Ga", "Ga", "Ga", "N", "N", "N", "N", "N", "N", "Al", "Al", "Al", "Al", "Al", "Al", "N", "N", "N", "N", "N", "N", "Ga", "Ga", "Ga", "Ga", "Ga", "Ga", "N", "N", "N", "N", "N", "N", "Al", "Al", "Al", "Al", "Al", "Al", "N", "N", "N", "N", "N", "N", "B", "B", "Pd", "Pd", "Pd", "Pd", "Pd", "Pd", "Pd", "Pd", "Pd", "Pd", "B", "B", "Pd", "Pd", "Pd", "Pd", "B", "B", "Pd", "Pd", "Pd", "Pd", "Pd", "Pd", "Pd", "Pd", "B", "B", "Pd", "Pd", "Pd", "Pd", "B", "B", "Pd", "Pd", "Pd", "Pd", "Pd", "Pd", "Pd", "Pd"], "cartesian_positions_angstrom": [[1.675, 7.121, -15.124], [0.599, 1.091, -15.053], [0.557, 9.834, -14.839], [-1.152, 3.393, -14.809], [-0.14, 7.109, -13.977], [1.574, 2.622, -13.874], [-1.314, 9.835, -13.79], [-0.26, 5.05, -13.789], [-2.315, 5.433, -13.216], [4.087, 3.685, -13.209], [-2.577, 8.237, -12.804], [1.786, 5.369, -12.763], [-0.052, 9.226, -12.264], [-0.264, 3.674, -12.229], [-3.073, 5.433, -10.58], [1.561, 2.735, -10.559], [-1.586, 8.162, -10.516], [0.038, 5.442, -10.486], [0.025, 0.052, -10.527], [3.054, 5.4, -10.487], [-1.533, 6.35, -9.926], [1.576, 0.944, -9.908], [3.13, 3.6, -9.915], [0.039, 9.076, -9.915], [1.557, 6.38, -9.867], [-0.021, 3.598, -9.872], [-1.566, 6.352, -7.954], [1.573, 0.918, -7.943], [3.138, 3.617, -7.943], [1.566, 6.364, -7.916], [0.013, 9.078, -7.946], [-0.008, 3.619, -7.909], [-1.568, 8.173, -7.293], [0.002, -0.002, -7.286], [3.135, 5.434, -7.273], [-0.005, 5.442, -7.27], [-3.137, 5.457, -7.271], [1.57, 2.722, -7.264], [1.575, 8.176, -5.377], [-1.571, 8.172, -5.389], [3.142, 5.442, -5.376], [-0.003, 5.447, -5.375], [0.001, -0.002, -5.385], [1.573, 2.721, -5.372], [-0.001, 9.079, -4.812], [-3.145, 9.076, -4.812], [1.571, 6.356, -4.81], [-1.572, 6.359, -4.808], [3.147, 3.628, -4.808], [-0.002, 3.629, -4.808], [0.0, 9.08, -2.846], [-3.145, 9.08, -2.846], [1.573, 6.356, -2.846], [-1.573, 6.356, -2.846], [3.145, 3.632, -2.846], [0.0, 3.632, -2.846], [1.573, 8.172, -2.178], [-1.573, 8.172, -2.178], [3.145, 5.448, -2.178], [0.0, 5.448, -2.178], [0.0, 0.0, -2.178], [1.573, 2.724, -2.178], [1.573, 8.172, -0.286], [-1.573, 8.172, -0.286], [3.145, 5.448, -0.286], [0.0, 5.448, -0.286], [0.0, 0.0, -0.286], [1.573, 2.724, -0.286], [0.0, 9.08, 0.286], [-3.145, 9.08, 0.286], [1.573, 6.356, 0.286], [-1.573, 6.356, 0.286], [3.145, 3.632, 0.286], [0.0, 3.632, 0.286], [0.0, 9.08, 2.252], [-3.145, 9.08, 2.252], [1.573, 6.356, 2.252], [-1.573, 6.356, 2.252], [3.145, 3.632, 2.252], [0.0, 3.632, 2.252], [1.573, 8.172, 2.919], [-1.573, 8.172, 2.919], [3.145, 5.448, 2.919], [0.0, 5.448, 2.919], [0.0, 0.0, 2.919], [1.573, 2.724, 2.919], [1.572, 8.177, 4.817], [-1.571, 8.18, 4.818], [3.147, 5.453, 4.821], [0.004, 5.452, 4.821], [0.004, 0.005, 4.824], [1.575, 2.727, 4.816], [0.002, 9.085, 5.391], [-3.141, 9.089, 5.392], [1.576, 6.364, 5.385], [-1.573, 6.364, 5.371], [3.145, 3.635, 5.38], [0.006, 3.633, 5.384], [-1.577, 6.371, 7.331], [3.143, 3.637, 7.347], [0.011, 3.632, 7.357], [1.587, 0.929, 7.369], [0.005, 9.092, 7.368], [1.58, 6.371, 7.36], [-0.012, 5.462, 7.97], [0.003, 0.026, 7.995], [3.154, 5.444, 7.994], [-3.132, 5.469, 8.016], [-1.565, 8.168, 8.019], [1.585, 2.742, 8.051], [0.032, 5.431, 9.856], [-4.642, 8.18, 9.886], [-1.562, 2.783, 9.893], [1.536, 8.174, 9.927], [-1.555, 8.232, 9.93], [1.535, 2.717, 9.984], [1.563, 6.363, 10.322], [0.011, 9.118, 10.39], [-0.019, 3.664, 10.417], [-3.118, 9.087, 10.454], [3.178, 3.668, 10.512], [-1.552, 6.368, 10.526], [3.337, 3.476, 11.915], [-1.473, 6.075, 11.92], [1.563, 5.766, 12.324], [-0.422, 9.837, 12.372], [-0.646, 4.19, 12.474], [-2.856, 8.626, 12.602], [-3.054, 5.587, 13.283], [1.822, 3.199, 13.37], [-0.448, 1.576, 13.672], [-0.683, 6.757, 13.747], [2.259, 5.841, 14.792], [-1.003, 9.377, 14.81], [1.608, 1.487, 14.551], [-1.899, 5.234, 14.97], [-3.143, 7.673, 15.175], [0.004, 4.266, 15.204], [0.951, 7.852, 16.079], [2.693, 3.408, 16.044], [0.919, 5.751, 16.48], [-0.216, 10.572, 16.444], [0.518, 1.737, 16.408], [-1.211, 6.241, 16.676], [2.935, 6.147, 17.379], [-1.517, 9.023, 17.39], [-3.597, 7.247, 17.989], [0.82, 4.293, 17.985], [3.571, 3.451, 18.617], [0.532, 7.121, 18.701], [-0.509, 2.751, 18.908], [-1.562, 7.582, 18.919], [1.374, 1.793, 19.225], [-1.683, 5.474, 19.309], [2.387, 5.484, 20.064], [-0.668, 9.19, 20.07], [2.289, 3.34, 20.402], [1.229, 8.225, 20.48], [-2.84, 7.558, 20.651], [0.179, 3.824, 20.637], [4.268, 3.711, 21.304], [-0.056, 6.646, 21.361], [-2.175, 4.868, 22.078], [2.15, 1.928, 22.058], [0.228, 9.241, 22.637], [1.885, 4.786, 22.617]]}}], "notes_on_the_results": {"notes": ["the search could add or remove atoms at the chemical potentials given, as if from a reservoir, and the interface energy includes what that gained; had the two crystals been their only source, with pure elements left over or the alloy's proportions shifted, the same cells would give 1.90 J/m², or less if those elements reacted in turn"]}, "run_times": ["structure search with the learned potential PET-MAD, 2 runs (166 to 186 atoms): 590 to 667 s each on 16 vCPUs (Intel Xeon).", "r²SCAN relaxation in our DFT code, 2 runs (166 to 186 atoms): 549 to 732 s each on 16 vCPUs (Intel Xeon).", "r²SCAN single point in our DFT code (186 atoms): 3,308 s on 16 vCPUs (Intel Xeon).", "r²SCAN single point in our DFT code (166 atoms): 504 s on 16 vCPUs (Intel Xeon)."]}